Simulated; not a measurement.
{"formula": "FeOF", "space_group": "P2_1/c", "property": "refractive index and optical absorption", "method": {"name": "r²SCAN+U by independent particles, moved to HSE06's gap, without excitons, local fields, phonons or spin–orbit coupling", "program": "dft", "known_error": "We have no test on magnets, and in our tests on 54 other crystals with direct gaps over 1.2 eV, it missed the refractive index measured below the gap by 3% on average."}, "notes": ["In a magnet one shift for all transitions is crude, and those within an ion's own shell, which colour many such crystals, are missing.", "The onsets share the error of HSE06's gap. In our tests on 44 magnetic insulators of 3d metals, HSE06 missed the measured gap, mostly an edge of absorption, by 0.7 eV on average, and was usually too wide.", "Coordinates of k are in the reciprocal axes of the conventional cell.", "The remaining notes are on the crystal's structure and ground state.", "In our tests on oxides, the gap in r²SCAN with a U missed measured ones by 0.5 eV on average, and was about as often too wide as too narrow.", "r²SCAN+U can choose the wrong magnetic order, or give one to a crystal that really has none."], "caution": "The crystal's structure or ground state is in some doubt; see the notes after the results.", "structure": {"cell": {"a": 5.016, "b": 4.632, "c": 5.666, "beta": 91.19}, "sites": [["Fe", "4e", 0.219, 0.0263, 0.1667], ["O", "4e", 0.0817, 0.2257, 0.8891], ["F", "4e", 0.4241, 0.7353, 0.3734]], "relaxed_in": "r²SCAN+U (U = 2.5 eV on Fe)", "starting_structure": "a calculated one from the Materials Project"}, "values": {"refractive_index_at_long_wavelengths": 2.0, "electronic_permittivity": 3.98, "refractive_index_at_589_nm": 2.08, "refractive_index_at_589_nm_by_polarisation": {"at 6° from a": 2.0, "along b": 2.09, "nearly perpendicular to the ab plane": 2.15}, "birefringence_at_long_wavelengths": 0.123, "birefringence_at_589_nm": 0.156, "abbe_number": 16, "onset_of_direct_absorption_at_1_per_μm_eV": 3.94, "onset_above_band_gap_eV": 0.04, "onset_of_direct_absorption_at_10_per_μm_eV": 4.06, "direct_absorption_at_589_nm_per_μm": 0, "efficiency_of_an_ideal_solar_cell_0.5_μm_thick_by_direct_absorption_percent": 0.1}, "ground_state": {"method": "r²SCAN+U", "program": "dft", "energy_above_hull_meV_per_atom": 14, "magnetic_order": "antiferromagnetic"}, "notes_on_the_results": {"notes": ["Every transition is moved up by 1.03 eV, which makes the least direct gap 3.94 eV, as in HSE06. The band gap in HSE06 is 3.90 eV, and without phonons nothing is absorbed between the two.", "The transition across r²SCAN+U's least direct gap, at the zone-boundary point k = (0.5, 0.5, 0), is weak: its Kane energy 2|p|²/m is 0.22 eV, as a mean over polarisations. The first transition at that point whose mean Kane energy is 1 eV or more lies 2.31 eV higher.", "The polarisations' onsets lie close together: their spread, from where one reaches 1 per μm to where all do, is 0.02 eV.", "Up to 11 eV, the mean ε₂, smoothed by 0.1 eV, has peaks of 4.7 at 4.3 eV, 5.4 at 5.4 eV and 3.4 at 7.4 eV.", "The remaining notes are on the crystal's structure and ground state.", "Another structure of this formula, one from the Materials Project in space group P4_2/m, lies 12 meV per atom below the crystal."]}, "run_times": {"this_property": ["HSE06 single point with band energies (12 atoms, 54 k-points, bands at 8 k-points, spin-polarised): 24 s on 16 vCPUs (Intel Xeon).", "r²SCAN+U single point with independent-particle optics (12 atoms, 300 k-points, 150-point k-mesh for the optics, 110 bands, k·p interpolation between the k-points, spin-polarised): 40 s on 16 vCPUs (AMD EPYC).", "r²SCAN+U single point with independent-particle optics (12 atoms, 300 k-points, 1 k-point for the optics, 39 empty bands, spin-polarised): 42 s on 16 vCPUs (AMD EPYC).", "Together these used 28 vCPU-minutes."]}}